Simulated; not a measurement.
{"formula": "Ba2ZnF6", "space_group": "P2_1/c", "property": "electric field gradients and quadrupole couplings", "method": {"name": "r²SCAN", "program": "dft", "known_error": "In our tests on 74 crystals, 83 quadrupole couplings of various elements lay typically 10% from the measured ones, and within 25% four times in five, though small ones can be far off."}, "notes": ["The gradients are for atoms at rest. Vzz is the tensor's principal value of largest size. A coupling is the size of eQVzz/h, for the isotope's tabulated quadrupole moment Q (Stone, IAEA, INDC(NDS)-0833, 2021). A site's number counts its element's sites in the structure's order.", "The remaining notes are on the crystal's structure and ground state.", "The gap of a halide in r²SCAN is typically 25 to 35% too narrow, by our tests."], "caution": "The crystal's structure or ground state is in some doubt; see the notes after the results.", "structure": {"cell": {"a": 5.506, "b": 6.912, "c": 9.423, "beta": 121.16}, "sites": [["Ba", "4e", 0.2837, 0.0974, 0.7356], ["Zn", "2a", 0, 0, 0], ["F", "4e", 0.1484, 0.0366, 0.2415], ["F", "4e", 0.1956, 0.7296, 0.057], ["F", "4e", 0.3483, 0.1436, 0.0388]], "relaxed_in": "r²SCAN", "starting_structure": "a calculated one from the Alexandria database"}, "values": {"sites": {"Ba": {"Vzz_1e21_V_per_m2": -5.64, "asymmetry": 0.68, "isotope": "137Ba", "quadrupole_coupling_size_MHz": 32.2, "highest_NQR_line_MHz": 17.3}, "Zn": {"Vzz_1e21_V_per_m2": 2.84, "asymmetry": 0.53, "Vzz_axis": "at 83° to its shortest bond (to F)", "isotope": "67Zn", "quadrupole_coupling_size_MHz": 8.38, "highest_NQR_line_MHz": 2.39}, "F1": {"Vzz_1e21_V_per_m2": 4.27, "asymmetry": 0.33}, "F2": {"Vzz_1e21_V_per_m2": 4.45, "asymmetry": 0.67}, "F3": {"Vzz_1e21_V_per_m2": 4.05, "asymmetry": 0.38}}}, "ground_state": {"method": "r²SCAN", "program": "dft", "energy_above_hull_meV_per_atom": 41, "magnetic_order": "none"}, "notes_on_the_results": {"notes": ["The remaining notes are on the crystal's structure and ground state.", "The crystal lies 41 meV per atom above another structure of this formula, one built by analogy with a form of Ba₂CuF₆, in space group Cmce.", "Another structure of this formula, one from the Materials Project in space group I4/mmm, lies 36 meV per atom below the crystal."]}, "run_times": {"this_property": ["r²SCAN single point with electric field gradients (18 atoms, 126 k-points): 20 s on 16 vCPUs (Intel Xeon)."]}}